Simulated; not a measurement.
{"formula": "LiCa2AtO6", "space_group": "R-3", "property": "relaxed structure and formation energy", "method": {"name": "r²SCAN", "program": "our DFT code", "known_error": "On oxides and halides in our tests, it missed measured formation enthalpies by 0.07 eV per atom and volumes by 1% on average."}, "notes": ["A learned potential took the relaxation's first steps, and DFT finished it. No distortion of lower symmetry was looked for, except any that an order of spins or orbitals brings, so the crystal may be unstable against one.", "The values with spin–orbit coupling rest on a further run, with no atom moved. All the others leave it out. In our tests on six compounds, our DFT code and VASP differed by 0.01 eV per atom on average in the coupling's effect on the formation energy.", "The hull is built from a list of measured and predicted phases of these elements, in the same method. Most of those were relaxed by a learned potential and then loosely by DFT, which in a few left the potential's cell as it was.", "Through its 6 O, Li shares faces with 2 Ca, edges with 6 Ca, and corners with 6 At. Through its 9 O, Ca shares faces with 1 Li and 1 At, edges with 3 Li, 6 Ca and 3 At, and corners with 6 Ca. Through its 6 O, At shares faces with 2 Ca, edges with 6 Ca, and corners with 6 Li.", "Our list of phases has no other structure of this formula, so none was compared.", "Nearly all the compounds of At from which the hull is built are copies of like elements' compounds, so a missing competing phase is likelier than usual.", "Spin–orbit coupling, left out unless a result names it, is strong in At. In our r²SCAN tests it raised four astatides' formation energies by 0.2 eV per At atom, lowered KAtF₄'s by as much, and narrowed the astatides' gaps by up to 0.9 eV.", "Astatine has no stable isotope, so this crystal is radioactive.", "The gap in r²SCAN is typically 20 to 30% too narrow, by our tests."], "values": {"formation_energy_eV_per_atom": -1.814, "energy_above_hull_meV_per_atom": 39, "band_gap_eV": 2.05, "gap_is_direct": false, "least_direct_gap_eV": 2.27, "density_g_per_cm3": 5.19, "volume_Å3_per_atom": 12.57, "magnetic_order": "none", "formation_energy_with_spin_orbit_eV_per_atom": -1.738, "band_gap_with_spin_orbit_eV": 2.09, "least_direct_gap_with_spin_orbit_eV": 2.31, "dimensions_of_bonding": 3, "is_polar": false, "nearest_neighbours_Å": {"At–O": 1.98, "Li–O": 2.13, "Ca–O": 2.32}, "neighbours": {"Li": "6 O at 2.13 Å [LiO₆ octahedron, angles 85 to 95°]", "Ca": "9 O (3 at 2.32, 3 at 2.68 and 3 at 2.99 Å) [3 more O at 3.35 Å]", "At": "6 O at 1.98 Å", "O": "1 At at 1.98 Å, 1 Li at 2.13 Å and 3 Ca (1 at 2.32, 1 at 2.68 and 1 at 2.99 Å)"}, "shortest_distances_of_other_pairs_Å": {"Ca–At": 3.29, "Li–Ca": 3.43, "Ca–Ca": 3.86}, "lowest_mixture_of_other_formulas": [{"formula": "Ca3AtO6", "space_group": "R-3", "share_of_atoms": 0.64, "formation_energy_eV_per_atom": -2.19, "structure_is_by_analogy": true}, {"formula": "Li5AtO6", "space_group": "C2/m", "share_of_atoms": 0.24, "formation_energy_eV_per_atom": -1.545, "structure_is_by_analogy": true}, {"formula": "CaAt2O6", "space_group": "P2_1/c", "share_of_atoms": 0.072, "formation_energy_eV_per_atom": -1.103, "structure_is_by_analogy": true}, {"formula": "O2", "space_group": "C2/m", "share_of_atoms": 0.048, "formation_energy_eV_per_atom": -0.028, "structure_is_from": "the Materials Project"}], "energy_above_that_mixture_meV_per_atom": 39}, "structure": {"cell": {"a": 5.668, "c": 13.551}, "sites": [["Li", "3a", 0, 0, 0], ["Ca", "6c", 0, 0, 0.2575], ["At", "3b", 0, 0, 0.5], ["O", "18f", 0.0211, 0.4196, 0.2514]], "relaxed_in": "r²SCAN", "before_relaxation": {"source": "a guess, made by putting other elements into another crystal's structure, with its cell estimated from like compounds, by learned potentials and a fit to DFT's volumes", "space_group": "R-3", "cell": {"a": 5.684, "c": 13.475}, "sites": [["Li", "3a", 0, 0, 0], ["Ca", "6c", 0, 0, 0.2512], ["At", "3b", 0, 0, 0.5], ["O", "18f", 0.013, 0.4175, 0.2518]]}}, "notes_on_the_results": {"notes": ["The formation energy is relative to bcc Li, fcc Ca, solid At₂ (a calculated form, as the solid has never been made) and O₂ molecules.", "The relaxed crystal is itself among the listed phases, one built by analogy with a form of LiCa₂IO₆.", "No moments survive from a start with parallel spins.", "The band gap is indirect, from the zone-boundary point k = (0.5, 0, 0.5) to Γ. The least direct gap lies at Γ. Here k is in the reciprocal axes of the conventional cell."]}, "run_times": {"relaxation_and_ground_state": ["The learned potential PET-MAD, first guess at the structure, which DFT may not use (10 atoms): 16 s on 4 vCPUs (AMD EPYC).", "Our DFT code, r²SCAN single point, 3 runs (10 atoms): from 7 s (4×4×4 k-mesh) to 23 s (7×7×7 k-mesh) on 4 vCPUs (Intel Xeon), summing to 47 s.", "Our DFT code, r²SCAN relaxation (10 atoms, 4×4×4 k-mesh, 12 steps): 60 s on 4 vCPUs (Intel Xeon).", "Our DFT code, r²SCAN single point with band energies, 2 runs (10 atoms, 4×4×4 k-mesh): 13 s (bands at 40 k-points) and 16 s (bands at 89 k-points) on 4 vCPUs (Intel Xeon).", "Our DFT code, r²SCAN+SOC single point with band energies (10 atoms, 4×4×4 k-mesh, bands at 9 k-points): 50 s on 4 vCPUs (Intel Xeon).", "Together these used 13 vCPU-minutes."]}}